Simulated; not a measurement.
{"formula": "RbNiSbF6", "space_group": "P3", "property": "Bader charges", "method": {"name": "r²SCAN+U (U = 2.4 eV on Ni), with Bader's analysis of the density", "program": "our DFT code", "known_error": "In our tests on over 100 crystals, our DFT code's and VASP's mean charges of an element differed by 0.01 e in the median, and by about 0.3 e at most, in perchlorates, where our DFT code's match a calculation with all the electrons."}, "notes": ["A Bader charge is not an oxidation state: in a salt it's usually smaller, and in an alloy it also counts how the atoms share the space.", "Our own script averages the atoms' charges, and gives any maximum of the density on a bond between two like atoms of a non-metal or metalloid to those atoms.", "The values leave out spin–orbit coupling.", "The remaining notes are on the crystal's structure and ground state.", "In our tests on five chlorides and bromides, the gap in r²SCAN with a U was up to 1.5 eV too narrow. We have tested no fluoride, whose gap may be several eV too narrow.", "r²SCAN+U can choose the wrong magnetic order, or give one to a crystal that really has none."], "caution": "The crystal's structure or ground state is in some doubt; see the notes after the results.", "structure": {"cell": {"a": 5.658, "c": 5.545}, "sites": [["Rb", "1a", 0, 0, 0], ["Ni", "1b", "1/3", "2/3", 0.4376], ["Sb", "1c", "2/3", "1/3", 0.5046], ["F", "3d", 0.0677, 0.3429, 0.6157], ["F", "3d", 0.4429, 0.4147, 0.2546]], "relaxed_in": "r²SCAN+U (U = 2.4 eV on Ni)", "starting_structure": "a calculated one from the Alexandria database"}, "values": {"mean_charges_e": {"Rb": 0.93, "Ni": 1.48, "Sb": 2.24, "F": -0.77}, "mean_basin_volumes_Å3": {"Rb": 26.8, "Ni": 9.3, "Sb": 18.9, "F": 15.6}}, "ground_state": {"method": "r²SCAN+U", "program": "our DFT code", "energy_above_hull_meV_per_atom": 88, "magnetic_order": "ferromagnetic", "kind_of_order_is_decided_in_this_method": false}, "notes_on_the_results": {"notes": ["The basins leave out 3% of the cell, where the density is under 0.001 electrons per bohr³.", "The remaining notes are on the crystal's structure and ground state.", "The magnetic order is undecided, since the lowest states are too close to rank with confidence.", "The gap depends on the order: in r²SCAN+U and on the same k-points, another state, with opposed spins and no net moment, has a gap that is 0.09 eV wider."]}, "run_times": {"this_property": ["Our DFT code, r²SCAN+U single point with Bader charges (9 atoms, 384 k-points, spin-polarised): 43 s on 16 vCPUs (Intel Xeon)."]}}